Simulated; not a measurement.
{"formula": "NaTi2(AsO4)3", "space_group": "R-3c", "property": "orbital make-up of the electronic states", "method": {"name": "r²SCAN, with Löwdin's projections of the states", "program": "our DFT code", "known_error": "In our tests on 61 crystals, our DFT code and VASP agreed within 0.05 eV on a centre and 1 point on a share nine times in ten, but another choice of orbitals often changes a share by 10 to 60% of itself, and typically moves a centre by 0.1 eV, or by 0.3 for an early metal's d and 0.7 for a metal's p."}, "notes": ["Our DFT code projects the states on free atoms' orbitals, made orthogonal by Löwdin's method, and our own script averages over energy, so counts and shares are approximate.", "A shell's centre is the mean energy of the middle 80% of its filled states, over all its element's atoms, and its marks are the means around their 10% and 90% points. Its count includes its share of the bonds, so a formally empty shell has one too.", "What a shell has below the lowest energy that is counted, as in the 2s bands of N, O and F, is left out, so its count can be short.", "Energies are from the valence-band top, and states are counted down to −12 eV, or −17 for As 4s. A shell may have gaps between its marks, so its centre is a mean and needn't be a level. Weight in a distant band can pull a mark far out, and the centre too.", "The shares of the highest filled and the lowest empty state are means over any states that are degenerate with them. Those within 0.3 eV can differ, since a flatter band nearby can outweigh that state.", "The rest of the states lies in shells that aren't named, such as most elements' outer s, or in no orbital, as between the atoms. Most metals' empty p shells aren't projected on, so their neighbours' counts and shares take in part of that weight.", "The remaining notes are on the crystal's structure and ground state.", "In a wide-gap oxide of Ti, V, Nb, Ta, Mo or W, the gap in r²SCAN is typically 0 to 15% below the measured edge of absorption, by our tests."], "values": {"filled_shells": {"Ti 3d": {"electrons_per_atom": 1.9, "centre_eV": -3.62, "lower_mark_eV": -6.7, "upper_mark_eV": -1.7}, "As 4s": {"electrons_per_atom": 0.5, "centre_eV": -8.65, "lower_mark_eV": -9.0, "upper_mark_eV": -7.9}, "As 4p": {"electrons_per_atom": 1.1, "centre_eV": -4.89, "lower_mark_eV": -5.8, "upper_mark_eV": -2.3}, "O 2p": {"electrons_per_atom": 5.0, "centre_eV": -2.49, "lower_mark_eV": -6.0, "upper_mark_eV": -0.6}}, "shares_within_0.3_eV_of_the_valence_band_top_percent": {"O 2p": 98, "the rest": 1}, "shares_within_0.3_eV_of_the_conduction_band_bottom_percent": {"Ti 3d": 79, "O 2p": 10, "As 4s": 3, "As 4p": 3, "the rest": 4}, "shares_of_the_highest_filled_state_percent": {"O 2p": 99, "the rest": 1}, "shares_of_the_lowest_empty_state_percent": {"Ti 3d": 76, "O 2p": 12, "As 4s": 7, "As 4p": 1, "the rest": 4}}, "structure": {"cell": {"a": 8.889, "c": 22.172}, "sites": [["Na", "6b", 0, 0, 0], ["Ti", "12c", 0, 0, 0.1422], ["As", "18e", 0.2872, 0, 0.25], ["O", "36f", 0.0191, 0.1899, 0.1879], ["O", "36f", 0.0274, 0.1826, 0.9156]], "relaxed_in": "r²SCAN", "starting_structure": "a calculated one from the Materials Project"}, "ground_state": {"method": "r²SCAN", "program": "our DFT code", "energy_above_hull_meV_per_atom": 0, "magnetic_order": "none"}, "run_times": {"this_property": ["Our DFT code, r²SCAN single point with density of states (36 atoms, 4×4×4 k-mesh, 8×8×8 k-mesh for the density of states): 40 s on 16 vCPUs (AMD EPYC)."]}}